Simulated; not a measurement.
{"formula": "Cs3Sr2CaCl9", "space_group": "P-3m1", "property": "orbital make-up of the electronic states", "method": {"name": "r²SCAN+rVV10, with Löwdin's projections of the states", "program": "our DFT code", "known_error": "In our tests on 61 crystals, our DFT code and VASP agreed within 0.05 eV on a centre and 1 point on a share nine times in ten, but another choice of orbitals often changes a share by 10 to 60% of itself, and typically moves a centre by 0.1 eV, or by 0.3 for an early metal's d and 0.7 for a metal's p."}, "notes": ["Our DFT code projects the states on free atoms' orbitals, made orthogonal by Löwdin's method, and our own script averages over energy, so counts and shares are approximate.", "A shell's centre is the mean energy of the middle 80% of its filled states, over all its element's atoms, and its marks are the means around their 10% and 90% points. Its count includes its share of the bonds, so a formally empty shell has one too.", "Energies are from the valence-band top, and states are counted down to −17 eV. A shell may have gaps between its marks, so its centre is a mean and needn't be a level. Weight in a distant band can pull a mark far out, and the centre too.", "The shares of the highest filled and the lowest empty state are means over any states that are degenerate with them. Those within 0.3 eV can differ, since a flatter band nearby can outweigh that state.", "The empty d shells of Sr and Ca are projected on for the shares, and not for the counts.", "The empty d shell of Cs isn't projected on, so the other atoms' shares take in part of that weight.", "The d shells of Sr and Ca are wide enough to take in part of the neighbours' states, so their weight in the filled states can be too high.", "These states are calculated without spin–orbit coupling, which would split Cs 5p.", "The remaining notes are on the crystal's structure and ground state.", "The gap of a halide in r²SCAN+rVV10 is typically 25 to 35% too narrow, by our tests."], "caution": "Some of these results are doubtful; see the notes after them.", "structure": {"cell": {"a": 7.825, "c": 9.592}, "sites": [["Cs", "1a", 0, 0, 0], ["Cs", "2d", "1/3", "2/3", 0.3335], ["Sr", "2d", "1/3", "2/3", 0.8263], ["Ca", "1b", 0, 0, 0.5], ["Cl", "3e", 0.5, 0, 0], ["Cl", "6i", 0.162, 0.838, 0.6606]], "relaxed_in": "r²SCAN+rVV10", "starting_structure": "a calculated one from the Alexandria database"}, "values": {"filled_shells": {"Cs 5p": {"electrons_per_atom": 6.0, "centre_eV": -6.04, "lower_mark_eV": -6.1, "upper_mark_eV": -6.0}, "Cl 3p": {"electrons_per_atom": 5.8, "centre_eV": -0.83, "lower_mark_eV": -1.5, "upper_mark_eV": -0.2}}, "shares_within_0.3_eV_of_the_valence_band_top_percent": {"Cl 3p": 99, "the rest": 1}, "shares_within_0.3_eV_of_the_conduction_band_bottom_percent": {"Cl 3p": 1, "the rest": 98}, "shares_of_the_highest_filled_state_percent": {"Cl 3p": 100}, "shares_of_the_lowest_empty_state_percent": {"the rest": 100}}, "ground_state": {"method": "r²SCAN+rVV10", "program": "our DFT code", "energy_above_hull_meV_per_atom": 24, "magnetic_order": "none"}, "notes_on_the_results": {"notes": ["The highest energy at which Cs 5p holds most of the states is −5.95 eV, and the next band begins 3.65 eV above that.", "The rest of the states lies in shells that aren't named, such as most elements' outer s, or in no orbital, as between the atoms. At the conduction-band bottom it is so large that the named shells are a poor description. Most metals' empty p shells aren't projected on, so their neighbours' counts and shares take in part of that weight."]}, "run_times": {"this_property": ["Our DFT code, r²SCAN+rVV10 single point with density of states, 2 runs (15 atoms, 48 k-points, 384-point k-mesh for the density of states): 26 to 41 s each on 16 vCPUs (Intel Xeon).", "Of these, the runs added for the analysis of the shells (methods run: r²SCAN+rVV10) used 11 vCPU-minutes.", "Of these, the runs added for the analysis of the band edges (methods run: r²SCAN+rVV10) used 6.9 vCPU-minutes.", "A calculation may also rest on runs that weren't added for it."]}}